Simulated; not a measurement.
{"formula": "NaCr3O8", "space_group": "C2/m", "property": "band gap", "method": {"name": "HSE06, without phonons or spin–orbit coupling", "program": "dft", "known_error": "In our tests on 44 magnetic insulators of 3d metals, HSE06 missed the measured gap, mostly an edge of absorption, by 0.7 eV on average, and was usually too wide."}, "notes": ["Whether the gap is direct is judged in the zone of the magnetic cell, which is twice as large as the crystal's primitive cell and folds its bands.", "Excitations within a partly filled d shell can absorb light far below this gap.", "The remaining notes are on the crystal's structure and ground state.", "r²SCAN+U can choose the wrong magnetic order, or give one to a crystal that really has none."], "structure": {"cell": {"a": 8.458, "b": 5.468, "c": 6.801, "beta": 89.5}, "sites": [["Na", "2a", 0, 0, 0], ["Cr", "2c", 0, 0, 0.5], ["Cr", "4i", 0.3608, 0, 0.274], ["O", "4i", 0.2263, 0, 0.4481], ["O", "4i", 0.2811, 0, 0.0637], ["O", "8j", 0.0274, 0.2478, 0.7061]], "relaxed_in": "r²SCAN+U (U = 1 eV on Cr)", "starting_structure": "a calculated one from the Materials Project"}, "values": {"band_gap_eV": 3.15, "gap_type": "indirect", "least_direct_gap_eV": 3.23, "sizes_of_the_largest_moments_within_atomic_spheres_μB": {"Cr": 2.37}}, "ground_state": {"method": "r²SCAN+U", "program": "dft", "energy_above_hull_meV_per_atom": 0, "band_gap_eV": 1.92, "magnetic_order": "antiferromagnetic"}, "run_times": {"this_property": ["HSE06 single point with band energies (24 atoms, 24 k-points, bands at 6 k-points, spin-polarised): 59 s on 16 vCPUs (AMD EPYC)."]}}